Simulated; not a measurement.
{"formula": "Fr2LiLaI6", "space_group": "Fm-3m", "property": "spin–orbit splittings at the band edges", "method": {"name": "r²SCAN with spin–orbit coupling", "program": "dft", "known_error": "In our tests on 11 semiconductors with no atom heavier than tellurium, r²SCAN's split-off energies were typically 5% under the measured ones (in Carrier and Wei, arXiv:cond-mat/0403409), while its gaps are usually too narrow, and its spin splittings have had only one test against measurement (Sakano et al., arXiv:1205.3005)."}, "notes": ["The bands, and so the gap, were made self-consistent with spin–orbit coupling, with no atom moved.", "The crystal has an inversion, which with time reversal keeps every level twofold, so no band's spins are split.", "The remaining notes are on the crystal's structure and ground state.", "Nearly all the compounds of Fr from which the hull is built are copies of like elements' compounds, so a missing competing phase is likelier than usual.", "The gap of a halide in r²SCAN+rVV10 is typically 25 to 35% too narrow, by our tests.", "With spin–orbit coupling a gap in r²SCAN+rVV10 is usually too narrow, so it needn't be nearer the real one than the gap without."], "caution": "Some of these results are doubtful; see the notes after them.", "structure": {"cell": {"a": 12.121}, "sites": [["Fr", "8c", 0.25, 0.25, 0.25], ["Li", "4a", 0, 0, 0], ["La", "4b", 0.5, 0.5, 0.5], ["I", "24e", 0.2421, 0, 0]], "relaxed_in": "r²SCAN+rVV10", "starting_structure": "a guess, made by putting other elements into another crystal's structure, with its cell estimated from like compounds, by learned potentials and a fit to DFT's volumes"}, "values": {"r²SCAN_gap_without_the_coupling_eV": 3.52, "r²SCAN_gap_with_the_coupling_eV": 3.27, "valence_top_at": "Γ", "conduction_bottom_at": "Γ", "valence_spin_splitting_meV": 0, "valence_spin_splitting_coefficient_α_eV_Å": 0, "conduction_spin_splitting_meV": 0, "conduction_spin_splitting_coefficient_α_eV_Å": 0}, "ground_state": {"method": "r²SCAN+rVV10", "program": "dft", "energy_above_hull_meV_per_atom": 3, "magnetic_order": "none"}, "notes_on_the_results": {"notes": ["Without the coupling, the valence edge at Γ is a threefold level. With it, the second pair of levels there lies under 1 meV lower than the first, and the third 164 meV lower. The closest fit to one threefold level has a split-off energy of 164 meV. That doesn't count as a value, since without the coupling another level lies 303 meV lower, and the coupling here may be strong enough to mingle the two.", "Without the coupling, the conduction edge isn't a threefold level that lies clear of the other bands, so it gets no split-off energy."]}, "run_times": {"this_property": ["r²SCAN single point, 2 runs (10 atoms): 7 s (3×3×3 k-mesh) and 18 s (5×5×5 k-mesh) on 4 vCPUs.", "r²SCAN single point with band energies, 2 runs (10 atoms, 3×3×3 k-mesh): 9 s (bands at 2 k-points) and 18 s (bands at 22 k-points) on 4 vCPUs (Intel Xeon).", "r²SCAN+SOC single point with band energies (10 atoms, 3×3×3 k-mesh, with a search for the band edges over many further k-points): 52 s on 16 vCPUs (AMD EPYC).", "Together these used 17 vCPU-minutes."]}}